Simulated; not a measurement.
{"formula": "Mn5B3", "space_group": "I4/mcm", "property": "optical response and colour of a metal", "method": {"name": "r²SCAN", "program": "dft", "known_error": "In our tests on 21 metals, its reflectance near 633 nm missed the measured one by 4 percentage points in the median, but by 19 to 28 in copper, TiN and AuAl₂, and in an earlier test by 38 in VN."}, "notes": ["The spectrum is that of independent particles, without local fields or spin–orbit coupling. The free electrons' damping isn't calculated, but taken as 0.1 eV. The transitions between bands are smeared by 0.1 eV, and their lifetimes, which would smooth peaks and dips, are left out.", "A reflectance is a flat surface's at normal incidence, and the colour is that of its mirror reflection in daylight. They and ε are means over polarisations. The film is free-standing and has that mean ε, and the sunlight is AM1.5G. The sphere is far smaller than the wavelength, and a value for a range is a mean over photon energy.", "These are the figures of the magnetic order that is given, and can change much with that order. The plasma energy and colour can be far off if the moments are false.", "The lowest plasmon is taken as the first energy at which ε₁ rises through zero with an ε₂ under 2, or under 5 if that zero is sharp. The strongest peak of energy loss can lie far higher. Over 8 eV ε₁ often grazes zero, so the plasmon can be many eV wide, and another zero could have counted. Its energy hasn't been tested against measurement.", "The remaining notes are on the crystal's structure and ground state.", "r²SCAN can give a metal moments that are too large, or that the real one lacks, and can choose the wrong order."], "structure": {"cell": {"a": 5.372, "c": 10.103}, "sites": [["Mn", "4c", 0, 0, 0], ["Mn", "16l", 0.1716, 0.6716, 0.1445], ["B", "4a", 0, 0, 0.25], ["B", "8h", 0.3813, 0.8813, 0]], "relaxed_in": "r²SCAN", "starting_structure": "a calculated one, made by putting other elements into a structure from the Materials Project or the Crystallography Open Database and relaxing it with the learned potential PET-OMat"}, "values": {"unscreened_plasma_energy_of_free_electrons_eV": 2.9, "least_unscreened_plasma_energy_over_polarisations_eV": 2.61, "polarisation_of_plasmon_and_onset": "along c", "lowest_plasmon_eV": 23.62, "interband_onset_eV": null, "reflectance_percent": {"450 nm": 52, "550 nm": 57, "633 nm": 58, "650 nm": 58}, "permittivity_at_633_nm": {"ε1": 1.1, "ε2": 27}, "interband_ε2": {"0.5 eV": 68, "0.75 eV": 48, "1 eV": 44, "1.25 eV": 39, "1.5 eV": 32, "2 eV": 27, "3 eV": 17, "5 eV": 10}, "colour_CIELAB": {"L*": 80, "a*": 0, "b*": 4, "C*": 4}, "sunlight_absorbed_by_an_opaque_piece_percent": 41, "daylight_through_a_10_nm_film_percent": 19, "width_of_hyperbolic_range_eV": 0.0, "absorption_of_a_small_sphere_in_water_um2_per_um3": {"400 to 700 nm": 13, "700 to 1350 nm": 4.0}, "mean_interband_ε2_from_800_to_2500_nm": 44}, "ground_state": {"method": "r²SCAN", "program": "dft", "energy_above_hull_meV_per_atom": 42, "magnetic_order": "ferromagnetic"}, "notes_on_the_results": {"notes": ["The free electrons' plasma energy is 2.90 eV (2.6 across c and 3.4 along c). The plasmon is given for light polarised along c, where the crystal conducts best. That polarisation's ε₁ first rises through zero at 0.62 eV, but with an ε₂ of 52 that is too damped to count as a plasmon. The lowest zero that is sharp, or has little loss, is the plasmon at 23.62 eV.", "For light polarised along c, the ε₂ of the transitions between bands is already over 1 at 0.3 eV, the lowest energy that is looked at, so no onset is given. A clear window, in which it stays under 1 just above the plasmon, is looked for only where the plasmon lies under 5 eV.", "At 633 nm, depending on the polarisation, it reflects 59% across c and 57% along c, a contrast of 2 points.", "The absorption of a small sphere of it in water has no strong, clear peak between 0.5 and 5 eV, but rises to 51 μm² per μm³ by 5 eV. The sphere's plasmon needs ε₁ near −3.5 and a small ε₂.", "From 3.65 eV to 4.11 eV, ε₁ is negative for one polarisation and positive for another, and that is the widest of several such stretches. But to count as hyperbolic it has to be larger in size than ε₂ in both, and no such range is 0.05 eV wide. Within that stretch it comes nearest at 3.69 eV, where ε is −0.46 + 12i across c and 0.42 + 12i along c."]}, "run_times": {"this_property": ["r²SCAN single point with independent-particle optics (16 atoms, 600 k-points, 101 empty bands, spin-polarised): 12 min on 16 vCPUs (AMD EPYC)."]}}